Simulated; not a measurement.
{"material": "Pm-3m RuAl(110) on P2₁3 PtAl(110)", "family": "joints between two conductors", "design": {"substrate": "PtAl", "film": "RuAl", "fit": 1}, "method": "One abrupt interface between two stoichiometric slabs in vacuum, at 0 K, with the film strained to the substrate. Indices are on the axes of each space group's standard setting. Each crystal was relaxed beforehand in r²SCAN+rVV10 in VASP. The learned potential PET-MAD ranked its faces and endings, and with D3 chose the arrangement, and but for magnetic metals and some other magnets set the film's thinning and inner displacements and each slab's far face, which DFT holds as they are. r²SCAN+rVV10 in our DFT code (PAW, 480 eV, dipole correction) relaxed up to 6 Å on each side of the interface, and the same atoms of each slab alone, for up to three pairs of endings. The values are those of the pair with the highest work of separation less the cost of its two cuts, which is the potential's less what the bare slabs gain in DFT.", "check_against_measurements": {"summary": "The works were compared with published values for 30 pairs. The 6 pairs of solid elements, whose values rest on estimated surface energies, were 0.27 J/m² off (root mean square), but the 24 of a metal on a carbide, nitride or boride, mostly measured as liquid drops and then raised by 28% (the median by which the solid metals' calculated surface energies exceed their liquids' measured surface tensions), were 1.3 J/m² too high on average, and their differences hardly beat predicting none (1.15 against 1.26 J/m²). The work functions of 41 faces, nearly all of elements, were 0.31 eV off, and 0.11 eV too low on average. Works between other compounds, and the distance, are unchecked. About a fifth of the library was added after this comparison: most of its magnets, ordered alloys and semimetals, every crystal of over 24 atoms, and those with Pr, Nd or a noble gas.", "properties": {"work of separation": {"bar": "missed, with an error in a change of 1.18 J/m², against a bar of 0.45 and 1.44 for predicting no change", "least_change_taken_as_resolved": "1.45 J/m²"}, "contact potential": {"bar": "missed, with an error in a change of 0.41 eV, against a bar of 0.30 and 0.82 for predicting no change", "least_change_taken_as_resolved": "0.45 eV"}}}, "warnings": ["Nothing tests how far the two crystals would react in time, or whether this interface could be grown. Other faces, endings or oxygen contents can give very different values."], "substrate": {"formula": "PtAl", "space_group": "P2_13", "lattice_lengths_A": [4.869, 4.869, 4.869], "face": "(110)", "cells_in_the_ending": 1, "outer_planes_before_relaxing": "Al, PtAl at 0.6 Å, Pt at 1.3 Å, Pt at 1.7 Å", "on_the_relaxed_bare_face": "each element's outermost atom lies at a depth of 0.0 Å for Al and 0.6 Å for Pt", "bare_work_function_eV": 4.73}, "film": {"formula": "RuAl", "space_group": "Pm-3m", "lattice_lengths_A": [2.979, 2.979, 2.979], "face": "(110)", "cells_in_the_ending": 1, "outer_planes_before_relaxing": "RuAl, RuAl at 2.1 Å", "on_the_relaxed_bare_face": "each element's outermost atom lies at a depth of 0.0 Å for Ru and 0.0 Å for Al", "note": "The lattice lengths are the unstrained crystal's, and the bare levels the strained film's.", "bare_work_function_eV": 4.83}, "fit": "8 cells of RuAl(110) on 3 of PtAl(110), with [1-10] along [1-11], in 100.6 Å² and 192 atoms; the film is strained by +0.1% and +0.1% in the plane and +0.1% along its normal", "values": {"work_of_separation_J_per_m2": 3.4, "shortest_distance_across_A": 2.33, "contact_potential_eV": 0.1}, "standard_errors": {"work_of_separation_J_per_m2": 0.03, "contact_potential_eV": 0.09, "shortest_distance_across_A": 0.02}, "definitions": {"work_of_separation_J_per_m2": "The energy to part the interface into two relaxed slabs, with the film still strained.", "shortest_distance_across_A": "The shortest distance between an atom of the substrate and one of the film.", "contact_potential_eV": "The film's work function less the substrate's, on the bare faces that join.", "standard_errors": "Rough allowances for tied endings, a field in a slab, charge in r²SCAN's bands or a semimetal's gap on the k-mesh. They aren't statistical, and leave out the method's own error."}, "search": ["the learned potential PET-MAD, with D3's dispersion, relaxed 30 placings of 3 pairs of endings, and has a work of separation of 3.54 J/m² for this one", "PtAl ends, before relaxing and in one cell of its face, in Al, PtAl at 0.6 Å, Pt at 1.3 Å, Pt at 1.7 Å", "RuAl ends, before relaxing and in one cell of its face, in RuAl, RuAl at 2.1 Å"], "other_endings": ["in the same DFT with PtAl ending in Pt, PtAl at 0.7 Å, Al at 1.3 Å, Al at 1.7 Å, which ranks 0.05 J/m² behind: contact potential −0.09 eV and work of separation 3.46 J/m², with a bare work function of 4.91 eV for PtAl and Al–Pt nearest across (its joined cell's furthest atom, of Pt, moved 1.24 Å; less sure, for a rearranged joined cell)", "in the same DFT with PtAl ending in PtAl, Pt at 0.7 Å, Pt at 1.1 Å, PtAl at 1.7 Å, which ranks 0.22 J/m² behind: contact potential −0.01 eV and work of separation 3.39 J/m², with a bare work function of 4.84 eV for PtAl and Al–Pt nearest across (its joined cell's furthest atom, of Ru, moved 0.36 Å)", "another pair of endings ties with the first, in this ranking or in the potential's alone, so its values could have come first"], "bonding": "shortest distance across 2.33 Å (Ru–Al, the film's atom first); contacts within 1.17 times their covalent radii and 0.7 Å of both atoms' shortest: Ru–Al 9.9 per nm² at 2.33–2.76 Å, Al–Al 5.0 per nm² at 2.48–2.67 Å, Al–Pt 6.0 per nm² at 2.55–2.88 Å, Ru–Pt 10.9 per nm² at 2.70–3.10 Å", "structure": {"cell_A": [[4.869, 6.886, 0.0], [-9.738, 6.886, 0.0], [0.0, 0.0, 38.4]], "symbols": "Al Pt Al Pt Pt Pt Al Al Al Pt Al Pt Pt Pt Al Al Al Pt Al Pt Pt Pt Al Al Al Pt Al Pt Pt Pt Al Al Al Pt Al Pt Pt Pt Al Al Al Pt Al Pt Pt Pt Al Al Al Pt Al Pt Pt Pt Al Al Al Pt Al Pt Pt Pt Al Al Al Pt Al Pt Pt Pt Al Al Al Pt Al Pt Pt Pt Al Al Al Pt Al Pt Pt Pt Al Al Al Pt Al Pt Pt Pt Al Al Ru Al Ru Al Ru Al Ru Al Ru Al Ru Al Ru Al Ru Al Ru Al Ru Al Ru Al Ru Al Ru Al Ru Al Ru Al Ru Al Ru Al Ru Al Ru Al Ru Al Ru Al Ru Al Ru Al Ru Al Ru Al Ru Al Ru Al Ru Al Ru Al Ru Al Ru Al Ru Al Ru Al Ru Al Ru Al Ru Al Ru Al Ru Al Ru Al Ru Al Ru Al Ru Al Ru Al Ru Al Ru Al Ru Al Ru Al Ru Al", "substrate_atoms": 96, "positions_from_the_learned_potential_A": [[-1.9, 6.8, 6.62], [-4.33, 13.06, 7.15], [-2.94, 10.95, 7.17], [-0.54, 10.4, 7.77], [-2.9, 8.62, 8.02], [-6.83, 5.84, 8.93], [-0.44, 8.03, 8.68], [-4.42, 12.04, 9.49], [-1.97, 10.29, 9.86], [-4.39, 9.66, 10.53], [-2.91, 7.55, 10.5], [-0.47, 6.9, 11.18], [-2.9, 12.04, 11.61], [-1.97, 9.26, 12.24], [-5.33, 4.52, 12.24], [-4.41, 8.61, 12.88], [-1.98, 6.89, 13.31], [-4.41, 13.12, 13.96], [-2.89, 10.98, 13.96], [-0.48, 10.34, 14.59], [-2.9, 8.6, 15.02], [-6.82, 5.85, 15.68], [-0.48, 7.95, 15.65], [-4.33, 12.07, 16.35], [-1.97, 10.43, 16.76], [-4.37, 9.72, 17.24], [-2.9, 7.47, 17.56], [-0.48, 6.88, 18.0], [-2.88, 12.1, 18.74], [-1.98, 9.37, 19.08], [-4.97, 4.49, 19.15], [-4.52, 8.91, 19.48], [-6.76, 6.8, 6.62], [0.54, 6.18, 7.15], [1.93, 4.07, 7.17], [-5.41, 10.4, 7.77], [-7.77, 8.62, 8.02], [2.91, 5.84, 8.93], [-5.31, 8.03, 8.68], [0.45, 5.16, 9.49], [-6.84, 10.29, 9.86], [0.48, 2.77, 10.53], [-7.78, 7.55, 10.5], [-5.34, 6.9, 11.18], [1.96, 5.16, 11.61], [-6.84, 9.26, 12.24], [-5.33, 11.4, 12.24], [0.46, 1.72, 12.88], [-6.85, 6.89, 13.31], [0.46, 6.23, 13.96], [1.98, 4.09, 13.96], [-5.33, 10.32, 14.6], [-7.76, 8.59, 15.01], [2.9, 5.8, 15.62], [-5.32, 7.93, 15.71], [0.48, 5.19, 16.33], [-6.85, 10.32, 16.74], [0.44, 2.77, 17.28], [-7.75, 7.45, 17.48], [-5.31, 6.83, 18.2], [2.05, 5.24, 18.36], [-7.04, 9.24, 19.13], [-5.36, 11.44, 19.04], [0.29, 1.53, 19.47], [2.97, 6.8, 6.62], [-4.33, 6.18, 7.15], [-2.94, 4.07, 7.17], [-0.54, 3.52, 7.77], [1.97, 8.62, 8.02], [-1.96, 5.84, 8.93], [-0.44, 1.14, 8.68], [-4.42, 5.16, 9.49], [-1.97, 3.4, 9.86], [0.48, 9.66, 10.53], [1.96, 7.55, 10.5], [4.4, 6.9, 11.18], [-2.9, 5.16, 11.61], [-1.97, 2.38, 12.24], [-0.46, 4.52, 12.24], [0.46, 8.61, 12.88], [2.89, 6.89, 13.31], [-4.41, 6.23, 13.96], [-2.89, 4.09, 13.96], [-0.47, 3.45, 14.59], [1.96, 8.62, 14.98], [-2.01, 5.84, 15.7], [-0.48, 1.06, 15.61], [-4.37, 5.24, 16.41], [-1.98, 3.54, 16.71], [0.47, 9.74, 17.23], [1.97, 7.56, 17.36], [4.34, 6.82, 17.93], [-2.47, 5.33, 19.13], [-2.09, 2.48, 18.96], [-0.12, 4.46, 19.13], [0.41, 8.66, 19.44], [2.65, 7.12, 31.78], [0.21, 6.26, 31.74], [1.43, 5.4, 29.67], [1.43, 7.99, 29.71], [2.65, 7.13, 27.6], [0.22, 6.27, 27.59], [1.44, 5.41, 25.49], [1.43, 7.99, 25.51], [2.68, 7.1, 23.45], [0.2, 6.27, 23.32], [1.4, 5.36, 21.15], [1.52, 7.89, 21.5], [0.21, 3.68, 31.78], [-2.22, 2.82, 31.74], [-1.0, 1.96, 29.67], [-1.0, 4.54, 29.71], [0.22, 3.68, 27.6], [-2.22, 2.82, 27.59], [-1.0, 1.96, 25.5], [-1.01, 4.54, 25.51], [0.22, 3.7, 23.43], [-2.25, 2.85, 23.44], [-1.0, 2.05, 21.39], [-1.09, 4.63, 21.46], [0.21, 8.84, 31.78], [-2.22, 7.98, 31.74], [-1.0, 7.12, 29.67], [-1.0, 9.71, 29.71], [0.22, 8.85, 27.6], [-2.22, 7.99, 27.59], [-0.99, 7.11, 25.5], [-1.0, 9.71, 25.51], [0.22, 8.84, 23.42], [-2.16, 7.95, 23.46], [-1.04, 7.2, 20.97], [-1.0, 9.76, 21.44], [-2.22, 5.4, 31.78], [-4.66, 4.54, 31.74], [-3.44, 3.68, 29.67], [-3.44, 6.26, 29.71], [-2.22, 5.41, 27.6], [-4.65, 4.54, 27.59], [-3.45, 3.7, 25.49], [-3.45, 6.27, 25.52], [-2.26, 5.42, 23.41], [-4.68, 4.54, 23.33], [-3.45, 3.58, 21.14], [-3.51, 6.23, 21.28], [-2.22, 10.57, 31.78], [-4.66, 9.71, 31.74], [-3.44, 8.85, 29.67], [-3.44, 11.43, 29.71], [-2.22, 10.57, 27.6], [-4.65, 9.71, 27.59], [-3.43, 8.85, 25.51], [-3.45, 11.44, 25.5], [-2.23, 10.59, 23.42], [-4.67, 9.72, 23.44], [-3.36, 8.77, 21.48], [-3.44, 11.38, 21.24], [-4.65, 7.12, 31.78], [-7.09, 6.26, 31.74], [-5.87, 5.4, 29.67], [-5.87, 7.99, 29.71], [-4.65, 7.13, 27.6], [-7.09, 6.27, 27.59], [-5.88, 5.4, 25.49], [-5.86, 7.98, 25.51], [-4.66, 7.1, 23.41], [-7.1, 6.27, 23.38], [-5.95, 5.45, 21.17], [-5.91, 7.98, 21.42], [-4.65, 12.29, 31.78], [2.65, 4.54, 31.74], [-5.87, 10.57, 29.67], [3.87, 6.26, 29.71], [-4.65, 12.29, 27.6], [2.65, 4.54, 27.59], [-5.88, 10.57, 25.49], [3.89, 6.25, 25.51], [-4.64, 12.29, 23.37], [2.64, 4.56, 23.36], [-5.79, 10.56, 21.29], [3.87, 6.29, 21.32], [-7.09, 8.84, 31.78], [0.21, 1.1, 31.74], [-8.31, 7.12, 29.67], [1.43, 2.82, 29.71], [-7.09, 8.85, 27.6], [0.22, 1.1, 27.59], [-8.3, 7.12, 25.5], [1.43, 2.83, 25.52], [-7.1, 8.84, 23.44], [0.25, 1.08, 23.38], [-8.26, 7.12, 21.16], [1.49, 2.86, 21.42]], "relaxed_positions_A": [[-1.9, 6.8, 6.62], [-4.33, 13.06, 7.15], [-2.94, 10.95, 7.17], [-0.54, 10.4, 7.77], [-2.9, 8.62, 8.02], [-6.83, 5.84, 8.93], [-0.44, 8.03, 8.68], [-4.42, 12.04, 9.49], [-1.97, 10.29, 9.86], [-4.39, 9.66, 10.53], [-2.91, 7.55, 10.5], [-0.47, 6.9, 11.18], [-2.9, 12.04, 11.61], [-1.97, 9.26, 12.24], [-5.33, 4.52, 12.24], [-4.41, 8.61, 12.88], [-1.98, 6.89, 13.31], [-4.41, 13.12, 13.96], [-2.89, 10.98, 13.96], [-0.48, 10.34, 14.59], [-2.9, 8.6, 15.04], [-6.82, 5.83, 15.69], [-0.49, 7.95, 15.65], [-4.33, 12.07, 16.33], [-1.97, 10.42, 16.76], [-4.37, 9.72, 17.25], [-2.92, 7.46, 17.57], [-0.48, 6.87, 18.03], [-2.89, 12.11, 18.75], [-1.99, 9.36, 19.08], [-4.99, 4.48, 19.15], [-4.53, 8.93, 19.5], [-6.76, 6.8, 6.62], [0.54, 6.18, 7.15], [1.93, 4.07, 7.17], [-5.41, 10.4, 7.77], [-7.77, 8.62, 8.02], [2.91, 5.84, 8.93], [-5.31, 8.03, 8.68], [0.45, 5.16, 9.49], [-6.84, 10.29, 9.86], [0.48, 2.77, 10.53], [-7.78, 7.55, 10.5], [-5.34, 6.9, 11.18], [1.96, 5.16, 11.61], [-6.84, 9.26, 12.24], [-5.33, 11.4, 12.24], [0.46, 1.72, 12.88], [-6.85, 6.89, 13.31], [0.46, 6.23, 13.96], [1.98, 4.09, 13.96], [-5.32, 10.32, 14.6], [-7.76, 8.59, 15.04], [2.91, 5.8, 15.62], [-5.33, 7.93, 15.7], [0.46, 5.2, 16.31], [-6.86, 10.32, 16.73], [0.45, 2.77, 17.29], [-7.75, 7.46, 17.47], [-5.33, 6.85, 18.23], [2.04, 5.22, 18.35], [-7.06, 9.28, 19.14], [-5.36, 11.46, 19.04], [0.28, 1.54, 19.48], [2.97, 6.8, 6.62], [-4.33, 6.18, 7.15], [-2.94, 4.07, 7.17], [-0.54, 3.52, 7.77], [1.97, 8.62, 8.02], [-1.96, 5.84, 8.93], [-0.44, 1.14, 8.68], [-4.42, 5.16, 9.49], [-1.97, 3.4, 9.86], [0.48, 9.66, 10.53], [1.96, 7.55, 10.5], [4.4, 6.9, 11.18], [-2.9, 5.16, 11.61], [-1.97, 2.38, 12.24], [-0.46, 4.52, 12.24], [0.46, 8.61, 12.88], [2.89, 6.89, 13.31], [-4.41, 6.23, 13.96], [-2.89, 4.09, 13.96], [-0.47, 3.44, 14.6], [1.95, 8.62, 15.0], [-2.02, 5.85, 15.72], [-0.48, 1.07, 15.61], [-4.38, 5.24, 16.42], [-2.0, 3.54, 16.71], [0.47, 9.74, 17.25], [1.96, 7.54, 17.36], [4.34, 6.81, 17.93], [-2.52, 5.32, 19.09], [-2.07, 2.47, 18.96], [-0.14, 4.48, 19.12], [0.41, 8.66, 19.46], [2.65, 7.12, 31.8], [0.22, 6.26, 31.77], [1.43, 5.4, 29.7], [1.43, 7.98, 29.73], [2.65, 7.12, 27.63], [0.22, 6.26, 27.61], [1.43, 5.41, 25.51], [1.43, 8.0, 25.53], [2.69, 7.1, 23.47], [0.21, 6.25, 23.33], [1.43, 5.33, 21.11], [1.5, 7.85, 21.54], [0.22, 3.67, 31.8], [-2.22, 2.81, 31.77], [-1.0, 1.95, 29.7], [-1.0, 4.54, 29.73], [0.22, 3.68, 27.63], [-2.22, 2.82, 27.61], [-0.99, 1.94, 25.52], [-1.01, 4.52, 25.52], [0.21, 3.69, 23.45], [-2.26, 2.84, 23.46], [-1.03, 2.04, 21.42], [-1.07, 4.63, 21.47], [0.22, 8.84, 31.8], [-2.22, 7.98, 31.77], [-1.0, 7.12, 29.7], [-1.0, 9.7, 29.73], [0.22, 8.84, 27.63], [-2.22, 7.98, 27.61], [-0.97, 7.09, 25.52], [-1.0, 9.69, 25.52], [0.21, 8.84, 23.42], [-2.15, 7.94, 23.5], [-1.06, 7.22, 21.06], [-1.0, 9.79, 21.44], [-2.22, 5.39, 31.8], [-4.65, 4.53, 31.77], [-3.44, 3.67, 29.7], [-3.44, 6.26, 29.73], [-2.22, 5.4, 27.63], [-4.65, 4.54, 27.61], [-3.46, 3.7, 25.51], [-3.44, 6.27, 25.54], [-2.25, 5.42, 23.43], [-4.67, 4.54, 23.33], [-3.43, 3.56, 21.15], [-3.5, 6.19, 21.28], [-2.22, 10.56, 31.8], [-4.65, 9.7, 31.77], [-3.44, 8.84, 29.7], [-3.44, 11.42, 29.73], [-2.22, 10.56, 27.63], [-4.65, 9.7, 27.61], [-3.43, 8.85, 25.53], [-3.45, 11.43, 25.52], [-2.24, 10.59, 23.43], [-4.67, 9.71, 23.46], [-3.35, 8.75, 21.5], [-3.44, 11.36, 21.22], [-4.65, 7.12, 31.8], [-7.09, 6.26, 31.77], [-5.87, 5.4, 29.7], [-5.87, 7.98, 29.73], [-4.65, 7.12, 27.63], [-7.09, 6.26, 27.61], [-5.87, 5.39, 25.51], [-5.85, 7.97, 25.52], [-4.64, 7.1, 23.41], [-7.09, 6.27, 23.39], [-5.96, 5.46, 21.17], [-5.9, 7.99, 21.44], [-4.65, 12.28, 31.8], [2.65, 4.53, 31.77], [-5.87, 10.56, 29.7], [3.87, 6.26, 29.73], [-4.65, 12.28, 27.63], [2.65, 4.54, 27.61], [-5.89, 10.56, 25.52], [3.9, 6.24, 25.53], [-4.63, 12.28, 23.37], [2.63, 4.55, 23.38], [-5.81, 10.56, 21.32], [3.88, 6.29, 21.33], [-7.09, 8.84, 31.8], [0.22, 1.09, 31.77], [-8.3, 7.12, 29.7], [1.43, 2.81, 29.73], [-7.09, 8.84, 27.63], [0.22, 1.09, 27.61], [-8.3, 7.12, 25.52], [1.42, 2.83, 25.54], [-7.09, 8.84, 23.46], [0.26, 1.07, 23.39], [-8.24, 7.11, 21.16], [1.47, 2.83, 21.44]], "largest_force_eV_per_A": 0.02}, "run_times": ["structure search with the learned potential PET-MAD and D3 (192 atoms): 339 s on 16 vCPUs (AMD EPYC).", "r²SCAN+rVV10 relaxation of a slab in our DFT code, 7 runs (96 to 192 atoms): 88 to 750 s each on 16 vCPUs (AMD EPYC, Intel Xeon).", "r²SCAN+rVV10 single point of a slab in our DFT code, 3 runs (192 atoms): 200 to 235 s each on 60 vCPUs (AMD EPYC, Intel Xeon).", "r²SCAN+rVV10 single point of a slab in our DFT code, 4 runs (96 atoms): 91 to 190 s each on 16 vCPUs (AMD EPYC)."]}